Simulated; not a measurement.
{"formula": "Sr2LaCu2GaO7", "space_group": "Ima2", "property": "altermagnetism and spin splitting", "method": {"name": "r²SCAN", "program": "dft", "known_error": "Its classing of a given order agreed with a second analysis for all 137 antiferromagnets in our tests, and r²SCAN overstated the largest splitting by 40% in the one metal that we set against photoemission (Yang et al., arXiv:2405.12575)."}, "notes": ["These values belong to the calculated collinear order, which may well not be the real one, and another order would have others.", "A mean splitting is over a k-mesh with points where symmetry allows no splitting, which in our tests made it typically 5% too low, and can hide most of a small one.", "The remaining notes are on the crystal's structure and ground state.", "r²SCAN can choose the wrong magnetic order, or give one to a crystal that really has none."], "caution": "The crystal's structure or ground state is in some doubt; see the notes after the results.", "values": {"is_altermagnet": true, "largest_spin_moment_within_a_sphere_μB": 0.51, "wave_type": "d", "mean_splitting_in_the_top_1_eV_of_filled_states_eV": 0.004, "mean_splitting_in_the_bottom_1_eV_of_empty_states_eV": 0.002, "largest_splitting_in_those_filled_states_eV": 0.024, "is_clearly_below_other_sorts_of_order": false, "best_other_order_less_best_altermagnet_meV_per_magnetic_atom": 0.0}, "structure": {"cell": {"a": 23.096, "b": 5.567, "c": 5.449}, "sites": [["Sr", "8c", 0.1532, 0.018, 0], ["La", "4a", 0, 0, 0.0037], ["Cu", "8c", 0.078, 0.5012, 0.0041], ["Ga", "4b", 0.25, 0.5708, 0.9653], ["O", "4b", 0.25, 0.6261, 0.6215], ["O", "8c", 0.0679, 0.2481, 0.2527], ["O", "8c", 0.0709, 0.7502, 0.7546], ["O", "8c", 0.1777, 0.0478, 0.5289]], "relaxed_in": "r²SCAN", "starting_structure": "a calculated one from the Materials Project"}, "ground_state": {"method": "r²SCAN", "program": "dft", "energy_above_hull_meV_per_atom": 0, "magnetic_order": "antiferromagnetic"}, "notes_on_the_results": {"notes": ["In the calculated order, spins are opposed in all of the Cu–Cu pairs at 3.60 Å and in all at 3.89 Å. The real crystal's pattern can be another.", "It is an altermagnet, of d-wave type. No translation or inversion takes one spin's atoms to the other's, but a twofold rotation does. So the two spins' bands are split, with a sign that changes across two surfaces through Γ. Of the orders that were searched, the best that isn't an altermagnet lies within 1 meV per Cu of it, which is too close to rank. That compares the best order of each sort on the structure and k-points of the search's rougher runs, and so leaves out what each gains by relaxing. Some planes of its magnetic atoms lie 7.9 Å apart, and with the spins reversed in every other period across those it would be no altermagnet. With no atom moved, that order lies within 1 meV per Cu of it, which is too close to rank. The energy that is given for the best other order counts that one too.", "The splittings leave out spin–orbit coupling, and are between each band and the same band of the other spin at its k-point. The largest splitting found in the top 1 eV of the filled states is 0.024 eV, between −0.87 and −0.85 eV from the valence top, at a point near k = (0.25, 0.48, 0.5). Bands are paired in order of energy, which understates a splitting where they cross. Here k is in the reciprocal axes of the conventional cell.", "The remaining notes are on the crystal's structure and ground state.", "Without a U, the gap in r²SCAN of a compound with moments on an open d shell can be several times too narrow."]}, "run_times": {"this_property": ["r²SCAN single point, 2 runs (spin-polarised): 56 s (26 atoms, 64 k-points) and 2.1 min (52 atoms, 32 k-points) on 16 vCPUs (AMD EPYC)."]}}